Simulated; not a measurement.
{"formula": "HgZnS2", "space_group": "I-42d", "property": "phonon spectrum", "method": {"name": "harmonic phonons by finite displacements in r²SCAN", "program": "The DFT code for the forces and phonopy 4.13 for the interpolation, with our own scripts for the force constants and sums", "known_error": "In our tests of r²SCAN on insulators without moments, the highest optical frequency at Γ, without any longitudinal shift, was typically 1.3% from the measured one (91 crystals) and the entropy at 298 K 1.2% (62), with nine in ten within about 6 and 4%, but one soft polar mode was 30% too low."}, "notes": ["The force constants are from frozen waves at 4 distinct wavevectors, on a superlattice that is at least 11 Å across.", "The LO–TO splitting is from Born charges and ε∞ found by perturbation theory with r²SCAN.", "The optical frequencies at Γ are without the shift of the longitudinal modes.", "The sums over the modes are given whether or not the crystal survives to each temperature, and leave out anharmonicity and thermal expansion.", "An instability between the calculated wavevectors could be missed, as could a weak one to a uniform strain.", "The Debye temperature is that of a Debye spectrum with the same mean frequency, and can lie far from the usual one, which rests on the sound waves.", "The dispersion's lines are in the reciprocal axes of the conventional cell, and run from Γ up to the wave that doubles the primitive cell. A point with * is interpolated, which is least sure for the lowest branches, and can make a real mode imaginary. At ζ = 0 the longitudinal modes have their shift for that direction.", "Wavevectors q are in the reciprocal axes of the conventional cell.", "The values leave out spin–orbit coupling."], "caution": "The crystal's structure or ground state is in some doubt; see the notes after the results.", "values": {"has_imaginary_modes": false, "highest_frequency_cm-1": 330, "optical_frequencies_at_gamma_cm-1": [36, 36, 46, 47, 83, 83, 147, 147, 169, 212, 226, 226, 265, 265, 273, 282, 301, 306, 306, 310, 316], "highest_longitudinal_frequency_at_gamma_cm-1": 330, "frequencies_at_zone_boundary_cm-1": {"q = (0, 0, 1)": [27, 27, 40, 40, 43, 43, 80, 80, 122, 122, 160, 160, 238, 238, 260, 260, 262, 262, 294, 294, 300, 300, 320, 320], "q = (1/2, 1/2, 0)": [27, 27, 36, 36, 46, 46, 82, 82, 128, 128, 159, 159, 228, 228, 242, 242, 264, 264, 286, 286, 312, 312, 319, 319], "q = (1/2, 0, 1/2)": [28, 34, 37, 50, 50, 60, 80, 88, 112, 137, 150, 155, 220, 242, 250, 257, 273, 281, 287, 294, 306, 311, 316, 316]}, "dispersion_cm-1": {"(ζ, 0, 0)": {"ζ = 0": [0, 0, 0, 36, 37, 47, 47, 83, 87, 147, 148, 169, 212, 226, 258, 265, 273, 282, 290, 301, 306, 310, 314, 316], "ζ = 1/4*": [20, 27, 37, 39, 48, 51, 62, 85, 89, 144, 148, 165, 216, 234, 252, 267, 268, 279, 293, 299, 305, 311, 315, 317], "ζ = 1/2*": [25, 37, 38, 42, 54, 65, 76, 89, 108, 137, 149, 157, 218, 243, 251, 260, 272, 276, 291, 297, 302, 311, 315, 316], "ζ = 3/4*": [29, 34, 40, 40, 48, 54, 78, 86, 122, 126, 155, 158, 228, 244, 246, 262, 264, 278, 287, 296, 300, 307, 317, 318], "ζ = 1": [27, 27, 40, 40, 43, 43, 80, 80, 122, 122, 160, 160, 238, 238, 260, 260, 262, 262, 294, 294, 300, 300, 320, 320]}, "(ζ, ζ, 0)": {"ζ = 0": [0, 0, 0, 36, 37, 47, 47, 83, 87, 147, 148, 169, 212, 226, 258, 265, 273, 282, 290, 301, 306, 310, 314, 316], "ζ = 1/8*": [19, 22, 33, 38, 41, 47, 56, 85, 87, 145, 148, 167, 215, 228, 256, 264, 270, 280, 291, 299, 310, 310, 311, 319], "ζ = 1/4*": [28, 29, 37, 37, 48, 57, 72, 85, 95, 141, 150, 163, 222, 231, 251, 261, 263, 273, 289, 296, 307, 313, 315, 320], "ζ = 3/8*": [28, 28, 39, 41, 45, 52, 81, 83, 114, 136, 154, 161, 227, 230, 245, 249, 261, 266, 285, 291, 309, 314, 318, 320], "ζ = 1/2": [27, 27, 36, 36, 46, 46, 82, 82, 128, 128, 159, 159, 228, 228, 242, 242, 264, 264, 286, 286, 312, 312, 319, 319]}, "(0, 0, ζ)": {"ζ = 0": [0, 0, 0, 36, 36, 47, 56, 83, 83, 147, 147, 169, 226, 226, 265, 265, 266, 273, 282, 301, 306, 306, 310, 330], "ζ = 1/4*": [14, 14, 27, 36, 36, 46, 59, 83, 83, 149, 149, 166, 228, 228, 264, 264, 264, 272, 283, 300, 306, 306, 311, 329], "ζ = 1/2*": [23, 23, 38, 38, 39, 44, 74, 82, 82, 153, 153, 156, 232, 232, 262, 263, 263, 268, 286, 299, 303, 303, 313, 327], "ζ = 3/4*": [27, 27, 40, 41, 41, 42, 80, 80, 98, 141, 158, 158, 236, 236, 261, 261, 261, 265, 290, 297, 301, 301, 316, 323], "ζ = 1": [27, 27, 40, 40, 43, 43, 80, 80, 122, 122, 160, 160, 238, 238, 260, 260, 262, 262, 294, 294, 300, 300, 320, 320]}}, "density_of_states": {"bin_width_cm-1": 20, "percent_of_modes": [0, 13, 11, 4, 6, 2, 4, 9, 1, 0, 1, 7, 8, 9, 9, 16, 1]}, "mean_frequency_cm-1": 179, "mean_frequency_by_element_cm-1": {"Hg": 58, "Zn": 145, "S": 256}, "debye_temperature_of_the_mean_frequency_K": 343, "widest_gap_cm-1": 43, "branch_groups": [{"branches": 12, "range_cm-1": [0, 169], "kinetic_energy_percent": {"Hg": 48, "Zn": 40, "S": 12}}, {"branches": 12, "range_cm-1": [212, 330], "kinetic_energy_percent": {"S": 88}}], "zero_point_energy_meV_per_atom": 33.3, "vibrational_free_energy_meV_per_atom": {"50 K": 32, "100 K": 26, "200 K": 3, "298 K": -29, "600 K": -173, "1000 K": -422}, "vibrational_entropy_J_per_K_mol_atoms": {"50 K": 7.2, "100 K": 15.1, "200 K": 27.7, "298 K": 36.5, "600 K": 53.2, "1000 K": 65.8}, "isochoric_heat_capacity_J_per_K_mol_atoms": {"50 K": 8.6, "100 K": 14.8, "200 K": 21.0, "298 K": 23.0, "600 K": 24.4, "1000 K": 24.8}, "isochoric_specific_heat_at_298_K_J_per_g_K": 0.279, "mean_on_site_force_constant_N_per_m": {"Hg": 69, "Zn": 104, "S": 133}, "rms_displacement_along_one_axis_at_298_K_Å": {"Hg": 0.155, "Zn": 0.115, "S": 0.108}, "rms_displacement_along_one_axis_at_0_K_Å": {"Hg": 0.045, "Zn": 0.049, "S": 0.051}, "rms_displacement_by_axis_at_298_K_Å": {"Hg": {"c": 0.166, "perpendicular to c": 0.149}, "Zn": {"c": 0.114, "perpendicular to c": 0.115}, "S": {"c": 0.109, "perpendicular to c": 0.107}}}, "structure": {"cell": {"a": 5.684, "c": 11.142}, "sites": [["Hg", "4a", 0, 0, 0], ["Zn", "4b", 0, 0, 0.5], ["S", "8d", 0.2844, 0.25, 0.125]], "relaxed_in": "r²SCAN", "starting_structure": "a calculated one from the Alexandria database"}, "ground_state": {"method": "r²SCAN", "program": "dft", "energy_above_hull_meV_per_atom": 22, "magnetic_order": "none"}, "notes_on_the_results": {"notes": ["The zone's boundary is listed only where a wave doubles the cell. The softest mode there has 93% of its kinetic energy on Hg, and moves the atoms mostly perpendicular to c. Hg moves furthest.", "The remaining notes are on the crystal's structure and ground state.", "Without spin–orbit coupling, a narrow gap in r²SCAN of a compound of Sb, Te, Hg or Tl can be too wide as well as too narrow."]}, "run_times": {"this_property": ["r²SCAN single point (8 atoms, 288 k-points): 16 s on 4 vCPUs (AMD EPYC).", "r²SCAN single point, 31 runs: from 11 s (8 atoms, 288 k-points) to 28 s (16 atoms, 144 k-points) on 16 vCPUs (AMD EPYC), summing to 9.5 min.", "r²SCAN DFPT permittivity and Born charges with their ground state (8 atoms, 147 k-points, 8×8×8 k-mesh for the density and further k-points of its own for the field's response): 31 s on 16 vCPUs (AMD EPYC).", "phonopy, phonon spectrum and thermal properties from given force constants (8 atoms): 2 s on 4 vCPUs (Intel Xeon).", "phonopy, phonon density of states from given force constants (8 atoms): 2 s on 4 vCPUs (Intel Xeon).", "phonopy, phonon dispersion from given force constants (8 atoms): 1 s on 4 vCPUs (Intel Xeon).", "Together these used 2.7 vCPU-hours."]}}